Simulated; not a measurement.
{"material": "amorphous SiO₂/largely crystalline HfO₂ with an oxide layer of 50% Bi and 50% Sn, at 3.6×10¹⁴ cations/cm²", "family": "thinner and thicker dipole layers between amorphous silica and largely crystalline hafnia", "design": {"dopant": "Bi", "codopant": "Sn", "share": 50, "cations": 4}, "added_cations_1e14_per_cm2": {"Bi": 1.81, "Sn": 1.81}, "method": "Learned potentials made this structure. NEP89 quenched the two films, and PET-MAD relaxed them, and then, with every mass set to 25 u, melted the middle of the stack at 5000 K, held it at 3200 K for 4.5 ps, cooled it to 1400 K in 9 ps and then to 100 K, and relaxed it. r²SCAN at 500 eV (PAW, Γ point, dipole correction) then relaxed it for up to 12 steps, towards 0.12 eV/Å. Atoms tagged 0 stayed where the potentials put them, and those tagged 2 moved as one body. The undoped stacks' and crystalline oxides' values were calculated beforehand in the DFT code, with the same PAW files. A threshold shift is the vacuum step of a blank, which is the same stack with a layer of HfO₂, less this stack's. The blank's layer has as many cations as this one. What HSE06 adds to the blank is taken from a blank with eight. No cell was tested for whether bonds still join the silica to the hafnia.", "check_against_measurements": "At this dose the method failed its check. With La, Al and Y, mean shifts from the blank were 0.165 V off, where predicting no shift gives 0.166, though the three came out in the measured order. From the stack with no layer, which wasn't the check's zero, they were 0.05 V off. The measured values were interpolated or scaled from other doses, and the other elements and quantities are unchecked at this one. No measured shift was compared for Bi. No measured shift was compared for Sn.", "limits": "There is no silicon channel, gate metal or fixed charge, and the layer was put at the interface by hand. The potentials have no explicit long-range electrostatics. PET-MAD's energies favour large dipoles more than r²SCAN's do, so it probably exaggerates differences between layers. The slab's free faces can set its gap. The melt's height is fixed by an assumed volume for each oxide, which the added thickness mostly repeats.", "note": "This is one small glass. Its step scatters from glass to glass by 0.6 to 1.2 V, depending on the layer, so only the mean of many is a prediction. A state's shares are as the DFT code divides it among the atoms, and another division would give other shares.", "zero_of_the_shifts": "The blank only adds HfO₂ to HfO₂, which should shift nothing, yet its vacuum step lies 0.21 ± 0.05 V from that of the stack with no layer, for an unknown cause. So the zero of these shifts is unsure by about that much, and those from the blank were mostly more negative than the measured ones. This layer's mean shift is negative from the blank and positive from the stack with no layer, so the calculation doesn't show which way it moves a threshold.", "threshold_shift_of_all_cells_V": {"mean": -0.192, "standard_error": 0.061, "cells": 123, "mean_from_the_stack_with_no_layer": 0.01}, "r2SCAN": {"vacuum_step_hafnia_less_silica_eV": -1.33, "slab_gap_eV": 3.642, "highest_filled_state_shares": {"Si": 0.0, "O": 0.84, "Hf": 0.04, "Sn": 0.0, "Bi": 0.12}, "lowest_empty_state_shares": {"Si": 0.01, "O": 0.44, "Hf": 0.07, "Sn": 0.05, "Bi": 0.44}, "threshold_shift_V": 0.098, "largest_force_left_eV_per_angstrom": 0.101, "dopants": {"Bi": {"effective_coordination_number": 3.86, "oxygen_bond_angstrom": 2.246, "share_of_its_oxygens_on_Si": 0.22, "share_of_its_oxygens_on_Hf": 0.89}, "Sn": {"effective_coordination_number": 4.45, "oxygen_bond_angstrom": 1.977, "share_of_its_oxygens_on_Si": 0.44, "share_of_its_oxygens_on_Hf": 0.56}}, "Si_O_Si_bridges": 44, "oxygens_on_one_Si": 8, "O_O_bonds": 0}, "structure_from_the_learned_potentials": {"cell_angstrom": [10.5, 10.5, 28.0], "elements": "Si Si O O Si O Si O Si Si O O O O O O Si O O Si O O Si O O O O O Si O O O O Si O O Si Si O O Si O Si Si O O Si Si O O O O O O Si O O O O O O O Si O O Si O Si Si O O Si O O O Hf Hf O Hf Hf O Hf Hf O O O O O O Hf O O O O O O O O O Hf Hf O O O Hf Hf O O O Hf O O O O Hf O Hf O O Hf Hf O Hf Hf Hf Hf O O O O O Hf O Hf O O O O O Hf O O O Hf O O O Sn Sn O O Bi Bi O O", "tags": "10101111000111100010000110110000000110011110001110101001110001100001000111221222111212212211122122212112111212222121112212112121112222112121112211111111111", "positions_angstrom": [[0.734, 3.982, 11.862], [3.743, 7.962, 6.157], [0.44, 5.571, 11.608], [6.683, 7.696, 8.052], [9.647, 6.487, 11.939], [1.209, 7.907, 9.434], [7.249, 10.408, 13.041], [2.697, 5.615, 9.2], [7.82, 4.75, 7.21], [2.595, 2.684, 7.487], [5.491, 1.182, 6.324], [2.936, 0.264, 12.591], [5.588, 7.262, 13.086], [7.704, 8.988, 12.231], [6.723, 9.739, 9.817], [7.615, 5.301, 8.729], [2.109, 6.927, 8.467], [10.08, 1.79, 8.323], [6.027, 6.831, 10.455], [6.416, 6.373, 8.937], [4.412, 10.348, 8.286], [3.906, 3.559, 7.806], [4.159, 0.345, 6.749], [7.92, 7.952, 14.984], [3.76, 6.147, 11.694], [9.396, 4.462, 7.047], [0.344, 0.614, 13.265], [4.726, 0.683, 10.755], [6.806, 7.455, 6.44], [1.114, 6.364, 7.335], [6.284, 1.548, 8.82], [2.072, 2.208, 8.923], [2.573, 7.153, 5.305], [4.028, 4.717, 8.927], [5.128, 5.672, 8.274], [0.169, 3.158, 10.578], [10.116, 8.296, 9.569], [6.64, 1.864, 7.254], [7.368, 5.939, 6.185], [2.342, 3.872, 11.949], [1.343, 0.036, 12.133], [10.114, 7.342, 13.277], [7.982, 9.892, 10.842], [9.496, 8.738, 6.512], [3.752, 9.564, 5.857], [1.523, 3.654, 6.813], [4.379, 10.28, 12.045], [0.641, 1.92, 9.626], [4.452, 4.079, 10.366], [0.493, 5.216, 5.117], [4.274, 8.723, 11.491], [6.892, 3.44, 6.977], [0.063, 3.657, 13.289], [9.544, 8.254, 8.073], [1.056, 6.641, 5.743], [9.371, 7.243, 10.549], [9.427, 9.686, 10.146], [1.004, 0.732, 10.683], [3.296, 7.754, 7.722], [2.926, 1.389, 6.596], [8.011, 1.134, 6.857], [7.788, 0.783, 11.726], [3.828, 4.488, 11.822], [10.473, 7.84, 5.56], [5.292, 7.533, 5.825], [9.605, 1.288, 6.829], [10.063, 10.273, 6.447], [5.516, 0.278, 9.417], [0.107, 3.94, 6.109], [7.954, 8.522, 5.97], [10.096, 2.412, 5.721], [4.966, 7.255, 11.616], [5.858, 7.367, 17.05], [8.336, 7.296, 17.783], [1.909, 3.979, 21.066], [8.629, 0.478, 22.448], [4.558, 4.309, 15.166], [4.628, 7.484, 20.872], [3.382, 0.48, 22.457], [6.043, 2.23, 21.347], [0.973, 5.89, 15.039], [4.69, 0.623, 18.657], [4.813, 3.939, 18.772], [9.88, 3.982, 20.862], [0.868, 4.166, 17.054], [9.879, 0.481, 20.865], [4.678, 2.234, 22.824], [5.934, 5.752, 19.179], [4.628, 0.484, 20.87], [0.796, 5.73, 21.347], [9.626, 2.414, 15.698], [0.535, 7.274, 17.131], [0.67, 2.316, 19.007], [9.877, 7.482, 20.862], [1.908, 7.482, 21.067], [5.605, 0.31, 16.972], [9.926, 2.233, 22.822], [7.486, 9.231, 22.871], [7.486, 5.726, 22.876], [9.944, 7.52, 15.375], [6.043, 9.23, 21.349], [3.475, 2.458, 18.633], [5.892, 2.226, 19.254], [2.236, 2.231, 22.883], [10.279, 4.196, 15.17], [1.493, 9.358, 17.125], [3.431, 5.475, 18.366], [2.237, 9.231, 22.882], [2.978, 7.891, 17.539], [3.381, 7.48, 22.459], [7.158, 0.48, 21.056], [4.628, 3.988, 20.872], [1.908, 0.48, 21.069], [3.128, 3.164, 15.978], [0.795, 2.23, 21.351], [2.82, 0.179, 17.926], [2.202, 6.015, 16.828], [6.471, 5.271, 15.051], [9.927, 9.227, 22.822], [8.632, 7.477, 22.448], [10.11, 3.976, 18.742], [7.485, 2.228, 22.87], [7.191, 5.636, 17.013], [4.641, 7.355, 18.642], [0.794, 9.23, 21.35], [9.96, 7.495, 18.82], [7.158, 3.98, 21.057], [1.222, 8.942, 11.966], [4.631, 4.081, 13.152], [5.604, 10.423, 13.138], [7.155, 7.478, 21.064], [3.381, 3.98, 22.458], [9.927, 5.728, 22.819], [8.631, 3.978, 22.446], [0.428, 5.752, 19.245], [1.357, 8.576, 15.083], [4.678, 5.731, 22.834], [9.774, 9.448, 16.253], [2.235, 5.731, 22.878], [1.988, 2.159, 17.344], [5.485, 9.193, 19.166], [8.376, 4.352, 17.996], [4.68, 9.233, 22.828], [6.041, 5.728, 21.355], [3.59, 5.949, 15.431], [8.925, 5.621, 15.596], [7.979, 0.223, 14.435], [7.221, 6.558, 13.796], [9.955, 0.595, 15.02], [5.648, 4.187, 16.984], [8.309, 5.714, 12.412], [7.054, 9.259, 16.789], [1.91, 7.487, 13.341], [0.557, 9.144, 18.994], [1.168, 0.698, 16.185]]}, "structure_after_r2SCAN": {"cell_angstrom": [10.5, 10.5, 28.0], "elements": "Si Si O O Si O Si O Si Si O O O O O O Si O O Si O O Si O O O O O Si O O O O Si O O Si Si O O Si O Si Si O O Si Si O O O O O O Si O O O O O O O Si O O Si O Si Si O O Si O O O Hf Hf O Hf Hf O Hf Hf O O O O O O Hf O O O O O O O O O Hf Hf O O O Hf Hf O O O Hf O O O O Hf O Hf O O Hf Hf O Hf Hf Hf Hf O O O O O Hf O Hf O O O O O Hf O O O Hf O O O Sn Sn O O Bi Bi O O", "tags": "10101111000111100010000110110000000110011110001110101001110001100001000111221222111212212211122122212112111212222121112212112121112222112121112211111111111", "positions_angstrom": [[0.733, 3.894, 11.794], [3.743, 7.962, 6.157], [0.416, 5.479, 11.568], [6.683, 7.696, 8.052], [9.59, 6.37, 11.843], [1.204, 7.898, 9.423], [7.179, 10.292, 13.014], [2.703, 5.619, 9.209], [7.82, 4.75, 7.21], [2.595, 2.684, 7.487], [5.491, 1.182, 6.324], [2.88, 0.169, 12.56], [5.573, 7.196, 13.1], [7.623, 8.897, 12.167], [6.719, 9.725, 9.768], [7.615, 5.301, 8.729], [2.109, 6.927, 8.467], [10.08, 1.79, 8.323], [6.039, 6.807, 10.463], [6.416, 6.373, 8.937], [4.412, 10.348, 8.286], [3.906, 3.559, 7.806], [4.159, 0.345, 6.749], [7.88, 7.734, 14.877], [3.8, 6.034, 11.692], [9.396, 4.462, 7.047], [0.259, 0.456, 13.192], [4.705, 0.617, 10.754], [6.806, 7.455, 6.44], [1.114, 6.364, 7.335], [6.284, 1.548, 8.82], [2.072, 2.208, 8.923], [2.573, 7.153, 5.305], [4.028, 4.717, 8.927], [5.128, 5.672, 8.274], [0.134, 3.108, 10.519], [10.108, 8.26, 9.568], [6.64, 1.864, 7.254], [7.368, 5.939, 6.185], [2.34, 3.8, 11.853], [1.298, -0.07, 12.079], [10.051, 7.241, 13.162], [7.947, 9.845, 10.827], [9.496, 8.738, 6.512], [3.752, 9.564, 5.857], [1.523, 3.654, 6.813], [4.329, 10.197, 12.024], [0.646, 1.875, 9.601], [4.483, 4.013, 10.31], [0.493, 5.216, 5.117], [4.235, 8.632, 11.487], [6.892, 3.44, 6.977], [0.074, 3.47, 13.189], [9.544, 8.254, 8.073], [1.056, 6.641, 5.743], [9.351, 7.145, 10.462], [9.409, 9.628, 10.178], [0.997, 0.674, 10.642], [3.296, 7.754, 7.722], [2.926, 1.389, 6.596], [8.011, 1.134, 6.857], [7.735, 0.711, 11.739], [3.844, 4.373, 11.757], [10.473, 7.84, 5.56], [5.292, 7.533, 5.825], [9.605, 1.288, 6.829], [10.063, 10.273, 6.447], [5.514, 0.273, 9.411], [0.107, 3.94, 6.109], [7.954, 8.522, 5.97], [10.096, 2.412, 5.721], [4.965, 7.184, 11.624], [5.824, 7.046, 16.856], [8.309, 6.974, 17.654], [1.927, 3.644, 20.862], [8.647, 0.143, 22.244], [4.57, 3.983, 15.023], [4.646, 7.149, 20.668], [3.4, 0.145, 22.253], [6.061, 1.894, 21.143], [0.938, 5.661, 14.869], [4.695, 0.3, 18.46], [4.821, 3.599, 18.576], [9.898, 3.647, 20.658], [0.893, 3.875, 16.869], [9.897, 0.146, 20.662], [4.696, 1.898, 22.62], [5.949, 5.418, 18.968], [4.646, 0.149, 20.666], [0.814, 5.395, 21.144], [9.569, 2.194, 15.593], [0.521, 6.984, 16.961], [0.686, 2.01, 18.823], [9.895, 7.146, 20.659], [1.926, 7.147, 20.864], [5.547, -0.036, 16.745], [9.944, 1.898, 22.618], [7.504, 8.896, 22.668], [7.504, 5.391, 22.673], [9.906, 7.289, 15.237], [6.061, 8.895, 21.146], [3.487, 2.123, 18.478], [5.916, 1.89, 19.044], [2.254, 1.895, 22.679], [10.243, 3.97, 15.056], [1.486, 9.069, 16.974], [3.446, 5.149, 18.173], [2.255, 8.896, 22.678], [2.967, 7.576, 17.382], [3.399, 7.145, 22.255], [7.176, 0.145, 20.852], [4.646, 3.652, 20.668], [1.926, 0.145, 20.865], [3.156, 2.821, 15.817], [0.813, 1.895, 21.147], [2.826, -0.126, 17.737], [2.189, 5.722, 16.661], [6.457, 4.993, 14.899], [9.945, 8.891, 22.618], [8.65, 7.142, 22.245], [10.12, 3.656, 18.554], [7.503, 1.893, 22.667], [7.178, 5.323, 16.87], [4.627, 7.016, 18.454], [0.812, 8.894, 21.147], [9.959, 7.168, 18.639], [7.176, 3.645, 20.853], [1.189, 8.84, 11.878], [4.668, 3.849, 13.017], [5.54, 10.336, 13.126], [7.173, 7.143, 20.86], [3.399, 3.645, 22.254], [9.945, 5.392, 22.615], [8.649, 3.642, 22.243], [0.45, 5.428, 19.042], [1.357, 8.338, 14.962], [4.696, 5.396, 22.63], [9.75, 9.182, 16.134], [2.253, 5.396, 22.674], [2.01, 1.853, 17.175], [5.524, 8.86, 18.954], [8.393, 4.046, 17.817], [4.698, 8.898, 22.624], [6.059, 5.393, 21.151], [3.574, 5.602, 15.28], [8.888, 5.401, 15.439], [7.918, 0.035, 14.415], [7.173, 6.336, 13.706], [9.888, 0.371, 14.95], [5.68, 3.828, 16.802], [8.261, 5.568, 12.28], [7.022, 8.936, 16.706], [1.864, 7.32, 13.184], [0.563, 8.811, 18.839], [1.114, 0.424, 16.061]]}, "run_times": ["melt and quench of 2 cells with the learned potential PET-MAD, 64 runs (155 atoms): 1,879 to 5,284 s each on 4 vCPUs (AMD EPYC, Intel Xeon).", "r²SCAN relaxation, 128 runs (155 atoms): 81 to 1,087 s each on 16 vCPUs (AMD EPYC, Intel Xeon).", "HSE06 single point, 4 runs (155 atoms): 502 to 830 s each on 16 vCPUs (AMD EPYC, Intel Xeon)."]}